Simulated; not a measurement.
{"material": "PdCoO₂ on Si(001)", "family": "metallic compounds on silicon and germanium", "design": {"semiconductor": "Si", "face": "(001)", "contact": "PdCoO2"}, "name": "PdCoO₂ on Si(001)", "semiconductor": "Si", "semiconductor_face": "(001)", "contact": "PdCoO2", "contact_structure": "delafossite", "contact_space_group": "R-3m", "spin": "none, so any magnetic order is left out", "terminating_element": null, "segregated_element": null, "method": "Periodic cells of alternating semiconductor and contact, each with two interfaces and its own orientation of the contact, which takes the strain. The learned potential PET-MAD chose each cell's endings and arrangement. Our DFT code then relaxed all but the semiconductor's middle in r²SCAN (PAW, 480 eV). A barrier joins r²SCAN's Fermi level to the bulk's HSE06 band edges through the electrostatic potential in that middle, with spin–orbit coupling in the valence edge. It and the interface energy are means of the cell's two interfaces. The interface energy is against the bulk semiconductor and the strained contact, whose strain energy is the learned potential's, at the chemical potentials given, and against the pure element for any added atoms. A relaxation has settled once its forces are under 0.12 eV/Å and the next step promises under 0.03 eV, or once they are under 0.35 eV/Å and two steps have gained under 0.03 eV.", "check_against_measurements": {"summary": "This method failed its comparison with measurements on such contacts. Against published barriers of 12 compound contacts on Si and Ge, half of them sputtered nitrides and most with one reading, it was 0.30 eV off (root mean square). The difference between two contacts was 0.36 eV off, which is worse than the 0.26 eV of predicting none, and had the right sign in only 7 of 18 pairs that differ by 0.2 eV or more. Three of the nitrides, including the worst miss, had an amorphous layer at the interface, which the calculation lacks, but it fails without them too. SiGe and interface energies are unchecked. So these values are this method's, and aren't known to be a real contact's.", "properties": {}}, "notes": ["every interface is clean and at 0 K; the search lets the outer 3 to 4 Å of each crystal mix, which for a reactive metal can take up most or all of the contact, as that may be only 11 Å thick", "the search is short and can miss the lowest arrangement, and the barriers have no image lowering or band bending", "the k-mesh is shifted to leave out the zone's centre, so states at a band's very edge aren't sampled; a negative barrier means that the Fermi level lies in the band, and its size is rough", "VASP supplied the band edges' small steps from the k-mesh to the true extrema, and the spin–orbit shift"], "caution": "Some of these results are doubtful; see the notes after them.", "electron_barrier_eV": 0.36, "hole_barrier_eV": 0.76, "hse06_band_gap_eV": 1.12, "interface_energy_J_per_m2": -4.73, "values_are": "means over the cells", "cells_without_a_result": 0, "barrier_standard_error_eV": 0.14, "barrier_standard_error_is": "from the 0.14 eV by which such a contact's cells usually scatter", "chemical_potentials_against_the_elements_eV": {"Si": 0.0, "Pd": -1.44, "Co": -1.44, "O": -0.72}, "cells": [{"contact_face": "(0001)", "contact_strains_percent": [1.9, -2.0], "area_angstrom2": 103.6, "formula": "Co30O92Pd45Si125", "electron_barrier_eV": 0.36, "hole_barrier_eV": 0.76, "interface_energy_J_per_m2": -4.73, "k_mesh": [4, 2, 1], "largest_force_eV_per_angstrom": 0.069, "relaxation_settled": true, "thickest_mixed_layer_angstrom": 3.8, "contact_atoms": 167, "contact_atoms_over_3.6_angstrom_from_the_semiconductors": 107, "structure_from_the_learned_potential": {"lattice_angstrom": [[3.846, 7.693, 0.0], [-11.539, 3.846, 0.0], [-1.069, 0.573, 41.285]], "species": ["Pd", "Pd", "Pd", "Pd", "Pd", "Pd", "Pd", "Pd", "Pd", "Pd", "Pd", "Pd", "Pd", "Pd", "Pd", "Si", "Si", "O", "Si", "O", "Si", "O", "O", "O", "O", "O", "O", "Si", "O", "Si", "O", "O", "O", "Si", "O", "O", "Si", "Si", "Si", "Si", "Si", "O", "O", "Si", "Si", "Si", "Si", "Si", "Si", "Si", "O", "Si", "Si", "Si", "Si", "Si", "Si", "Si", "Si", "Si", "Si", "Si", "Si", "Si", "Si", "Si", "Si", "Si", "Si", "Si", "Si", "Si", "Si", "Si", "Si", "Si", "Si", "Si", "Si", "Si", "Si", "Si", "Si", "Si", "Si", "Si", "Si", "Si", "Si", "Si", "Si", "Si", "Si", "Si", "Si", "Si", "Si", "Si", "Si", "Si", "Si", "Si", "Si", "Si", "Si", "Si", "Si", "Si", "Si", "Si", "Si", "Si", "Si", "Si", "Si", "Si", "Si", "Si", "Si", "Si", "Si", "Si", "Si", "Si", "Si", "Si", "Si", "Si", "Si", "Si", "Si", "Si", "Si", "Si", "Si", "Si", "Si", "Si", "Si", "Si", "Si", "Si", "Si", "Si", "Si", "Si", "Si", "Si", "Si", "O", "O", "O", "O", "O", "O", "O", "Si", "Si", "Si", "O", "O", "O", "O", "O", "O", "O", "Si", "Si", "O", "Si", "Si", "Si", "Pd", "Pd", "Pd", "Pd", "Pd", "Pd", "Pd", "Pd", "Pd", "Pd", "Pd", "Pd", "Pd", "Pd", "Pd", "O", "O", "O", "O", "O", "O", "O", "O", "O", "O", "O", "O", "O", "O", "O", "Co", "Co", "Co", "Co", "Co", "Co", "Co", "Co", "Co", "Co", "Co", "Co", "Co", "Co", "Co", "O", "O", "O", "O", "O", "O", "O", "O", "O", "O", "O", "O", "O", "O", "O", "Pd", "Pd", "Pd", "Pd", "Pd", "Pd", "Pd", "Pd", "Pd", "Pd", "Pd", "Pd", "Pd", "Pd", "Pd", "O", "O", "O", "O", "O", "O", "O", "O", "O", "O", "O", "O", "O", "O", "O", "Co", "Co", "Co", "Co", "Co", "Co", "Co", "Co", "Co", "Co", "Co", "Co", "Co", "Co", "Co", "O", "O", "O", "O", "O", "O", "O", "O", "O", "O", "O", "O", "O", "O", "O"], "cartesian_positions_angstrom": [[-2.473, 5.019, -14.359], [-6.381, 2.308, -14.375], [1.494, 7.838, -14.351], [-5.325, 5.039, -14.338], [0.294, 5.225, -14.303], [-3.968, 7.436, -14.283], [-1.212, 7.535, -14.281], [-8.078, 4.462, -14.347], [-9.597, 6.77, -14.274], [-5.443, 9.704, -14.266], [-0.902, 2.66, -14.257], [-3.77, 2.676, -14.278], [-11.086, 4.144, -14.291], [-6.846, 7.296, -14.2], [-8.483, 9.414, -14.204], [-7.598, 3.515, -12.415], [-7.994, 8.157, -12.419], [-2.731, 4.724, -12.349], [-4.388, 3.68, -12.332], [-6.044, 2.866, -12.326], [-0.613, 0.243, -12.327], [1.555, 7.534, -12.193], [-5.198, 5.172, -12.062], [-4.699, 9.884, -12.019], [-9.1, 6.888, -11.994], [-0.584, 1.843, -11.863], [-0.926, 6.506, -11.826], [-1.691, 5.152, -11.175], [-4.478, 7.52, -11.166], [0.31, 7.337, -11.107], [-7.929, 4.447, -11.094], [-7.66, 11.104, -10.979], [-3.867, 3.088, -10.9], [-5.417, 6.226, -10.845], [-6.965, 6.784, -10.754], [-0.522, 4.069, -10.778], [-8.399, 5.957, -10.8], [-4.442, 9.065, -10.613], [-7.771, 9.544, -10.408], [-0.359, 2.49, -10.359], [-3.861, 1.702, -10.015], [-3.023, 9.388, -9.939], [0.719, 6.339, -9.892], [-2.606, 5.422, -9.012], [-9.884, 5.879, -9.041], [1.957, 5.832, -8.921], [-5.953, 9.504, -8.93], [-5.75, 1.938, -8.754], [-1.95, 1.849, -8.751], [-4.971, 5.711, -8.674], [-1.799, 6.767, -8.536], [-9.653, 3.869, -7.69], [1.856, 3.867, -7.578], [-5.717, 7.653, -7.502], [-5.766, 3.884, -7.496], [-2.005, 3.763, -7.458], [2.042, 7.641, -7.433], [-1.894, 7.853, -7.308], [0.096, -0.0, -6.118], [-0.029, 3.862, -6.15], [-7.741, 3.878, -6.209], [-7.71, 7.664, -6.185], [0.088, 7.698, -6.083], [-3.888, 3.814, -6.081], [-3.867, 7.708, -6.063], [0.0, 1.923, -4.76], [0.0, 5.77, -4.76], [-7.693, 5.77, -4.76], [-7.693, 9.616, -4.76], [-3.846, 1.923, -4.76], [-3.846, 5.77, -4.76], [-3.846, 9.616, -4.76], [-5.77, 9.616, -3.4], [-9.616, 5.77, -3.4], [-5.77, 1.923, -3.4], [-5.77, 5.77, -3.4], [1.923, 5.77, -3.4], [-1.923, 1.923, -3.4], [-1.923, 5.77, -3.4], [-9.616, 3.846, -2.04], [-9.616, 7.693, -2.04], [-5.77, 3.846, -2.04], [-5.77, 7.693, -2.04], [1.923, 7.693, -2.04], [-1.923, 3.846, -2.04], [-1.923, 7.693, -2.04], [-3.846, 7.693, -0.68], [-7.693, 3.846, -0.68], [0.0, 7.693, -0.68], [-3.846, 3.846, -0.68], [-7.693, 7.693, -0.68], [0.0, 0.0, -0.68], [0.0, 3.846, -0.68], [-3.846, 9.616, 0.68], [-7.693, 5.77, 0.68], [-3.846, 1.923, 0.68], [-3.846, 5.77, 0.68], [-7.693, 9.616, 0.68], [0.0, 1.923, 0.68], [0.0, 5.77, 0.68], [-1.923, 5.77, 2.04], [-5.77, 1.923, 2.04], [1.923, 5.77, 2.04], [-1.923, 1.923, 2.04], [-5.77, 5.77, 2.04], [-5.77, 9.616, 2.04], [-9.616, 5.77, 2.04], [-1.923, 7.693, 3.4], [-5.77, 3.846, 3.4], [1.923, 7.693, 3.4], [-1.923, 3.846, 3.4], [-5.77, 7.693, 3.4], [-9.616, 3.846, 3.4], [-9.616, 7.693, 3.4], [0.0, 3.846, 4.76], [0.0, 7.693, 4.76], [-7.693, 7.693, 4.76], [0.0, 0.0, 4.76], [-3.846, 3.846, 4.76], [-3.846, 7.693, 4.76], [-7.693, 3.846, 4.76], [0.034, 5.765, 6.108], [-3.874, 1.913, 6.156], [-7.663, 9.594, 6.146], [-0.016, 1.933, 6.127], [-3.834, 5.782, 6.093], [-3.836, 9.612, 6.123], [-7.744, 5.782, 6.104], [-5.793, 5.84, 7.388], [-1.896, 5.762, 7.441], [-1.933, 1.915, 7.504], [1.943, 5.74, 7.502], [-5.716, 9.569, 7.519], [-9.65, 5.769, 7.516], [-1.965, 9.581, 7.548], [-5.797, 3.945, 8.72], [-9.68, 3.82, 8.841], [1.951, 7.691, 8.848], [-1.963, 3.847, 8.836], [-1.949, 7.616, 8.907], [-5.688, 7.642, 8.918], [-9.608, 7.667, 8.922], [-3.924, 4.319, 10.048], [-7.731, 4.152, 10.018], [-3.794, 6.778, 10.159], [0.044, 7.38, 10.152], [-0.056, 4.192, 10.18], [-7.623, 8.054, 10.187], [-7.72, 11.26, 10.26], [0.037, 5.789, 10.472], [-7.692, 9.645, 10.539], [-7.495, 7.134, 11.552], [0.194, 8.079, 11.608], [-0.065, 0.578, 11.665], [-0.221, 3.61, 11.702], [-3.557, 7.068, 11.774], [-8.178, 5.692, 11.776], [-7.392, 3.19, 12.05], [-4.419, 3.449, 12.225], [-9.65, 5.946, 12.415], [-5.882, 2.666, 12.458], [-4.868, 9.992, 12.369], [-1.931, 5.171, 12.852], [-7.476, 4.656, 12.907], [-3.368, 2.431, 12.989], [-4.488, 4.896, 13.035], [0.546, 1.315, 13.023], [-3.29, 6.156, 13.111], [-7.417, 9.243, 13.144], [0.494, 8.4, 13.18], [-0.511, 4.298, 13.179], [-6.107, 10.073, 13.475], [-0.426, 2.56, 14.764], [2.019, 7.813, 14.799], [0.746, 5.174, 14.85], [-0.694, 7.596, 14.917], [-10.405, 4.077, 14.959], [-3.447, 7.164, 15.08], [-9.178, 6.748, 15.007], [-6.037, 2.205, 15.062], [-6.332, 7.056, 15.09], [-7.588, 4.514, 15.069], [-4.841, 9.442, 15.176], [-1.973, 4.943, 15.145], [-7.882, 9.278, 15.127], [-3.277, 2.479, 15.141], [-4.796, 4.755, 15.161], [-3.276, 2.413, 17.118], [-2.0, 4.981, 17.147], [-4.827, 4.732, 17.14], [-7.642, 4.458, 17.09], [-0.751, 7.531, 17.138], [-3.55, 7.317, 17.192], [-6.352, 7.042, 17.157], [-9.189, 6.777, 17.08], [-0.478, 2.666, 17.059], [-6.111, 2.144, 17.135], [-5.083, 9.585, 17.233], [-7.933, 9.337, 17.121], [0.817, 5.257, 17.101], [-10.466, 4.194, 17.09], [2.099, 7.784, 17.088], [0.631, 8.464, 18.047], [-1.922, 3.34, 18.061], [-4.754, 3.09, 18.072], [-7.578, 2.839, 18.096], [-0.645, 5.918, 18.073], [-3.474, 5.666, 18.101], [-6.301, 5.405, 18.072], [-9.129, 5.146, 18.033], [-0.407, 1.04, 18.029], [-2.188, 8.222, 18.105], [-5.019, 7.97, 18.14], [-7.851, 7.71, 18.062], [0.873, 3.61, 18.02], [-6.57, 10.282, 18.089], [2.15, 6.178, 18.059], [0.689, 6.859, 19.024], [-1.863, 1.715, 19.003], [-0.824, 9.166, 19.03], [-3.659, 8.918, 19.078], [-0.576, 4.271, 19.017], [-3.4, 4.019, 19.033], [-6.217, 3.78, 19.028], [-9.056, 3.538, 19.028], [3.501, 7.122, 19.017], [-2.124, 6.59, 19.057], [-4.954, 6.321, 19.058], [-7.78, 6.076, 19.007], [0.95, 1.98, 18.982], [-6.522, 8.65, 19.054], [2.216, 4.535, 19.009], [-3.397, 4.023, 21.026], [-2.124, 6.589, 21.043], [-4.94, 6.332, 21.045], [-7.765, 6.08, 21.003], [-0.831, 9.157, 21.021], [-3.663, 8.905, 21.054], [-6.495, 8.649, 21.039], [2.229, 4.544, 21.005], [-0.581, 4.278, 21.015], [-6.213, 3.773, 21.023], [-9.044, 3.519, 21.018], [3.51, 7.11, 21.007], [0.688, 6.85, 21.017], [0.953, 1.979, 20.983], [-1.857, 1.722, 21.002], [-3.398, 4.029, 23.023], [-2.128, 6.589, 23.039], [-4.929, 6.34, 23.035], [-7.758, 6.084, 22.992], [-0.834, 9.146, 23.014], [-3.67, 8.896, 23.043], [-6.477, 8.655, 23.031], [2.236, 4.56, 23.003], [-0.587, 4.283, 23.02], [-6.214, 3.771, 23.014], [-9.032, 3.503, 23.009], [3.514, 7.103, 23.002], [0.686, 6.847, 23.014], [0.948, 1.983, 22.98], [-1.855, 1.728, 23.002], [-3.33, 2.397, 23.969], [-2.048, 4.956, 23.991], [-4.871, 4.703, 23.978], [-7.698, 4.458, 23.957], [-0.776, 7.523, 23.987], [-3.595, 7.275, 24.001], [-6.418, 7.024, 23.97], [-9.234, 6.769, 23.942], [-0.511, 2.651, 23.972], [-6.147, 2.142, 23.971], [-5.138, 9.583, 23.998], [-7.961, 9.328, 23.977], [0.769, 5.223, 23.976], [-10.516, 4.2, 23.941], [2.053, 7.785, 23.954], [0.57, 8.467, 24.93], [-1.981, 3.323, 24.946], [-4.79, 3.063, 24.884], [-7.616, 2.82, 24.921], [-0.699, 5.888, 24.923], [-3.516, 5.644, 24.944], [-6.357, 5.404, 24.92], [-9.176, 5.156, 24.847], [-0.424, 1.023, 24.88], [-2.242, 8.216, 24.944], [-5.069, 7.96, 24.938], [-7.883, 7.69, 24.896], [0.843, 3.579, 24.941], [-6.614, 10.275, 24.95], [2.106, 6.174, 24.896]]}, "structure_relaxed_in_r2scan": {"lattice_angstrom": [[3.846, 7.693, 0.0], [-11.539, 3.846, 0.0], [-1.065, 0.571, 41.308]], "species": ["Pd", "Pd", "Pd", "Pd", "Pd", "Pd", "Pd", "Pd", "Pd", "Pd", "Pd", "Pd", "Pd", "Pd", "Pd", "Si", "Si", "O", "Si", "O", "Si", "O", "O", "O", "O", "O", "O", "Si", "O", "Si", "O", "O", "O", "Si", "O", "O", "Si", "Si", "Si", "Si", "Si", "O", "O", "Si", "Si", "Si", "Si", "Si", "Si", "Si", "O", "Si", "Si", "Si", "Si", "Si", "Si", "Si", "Si", "Si", "Si", "Si", "Si", "Si", "Si", "Si", "Si", "Si", "Si", "Si", "Si", "Si", "Si", "Si", "Si", "Si", "Si", "Si", "Si", "Si", "Si", "Si", "Si", "Si", "Si", "Si", "Si", "Si", "Si", "Si", "Si", "Si", "Si", "Si", "Si", "Si", "Si", "Si", "Si", "Si", "Si", "Si", "Si", "Si", "Si", "Si", "Si", "Si", "Si", "Si", "Si", "Si", "Si", "Si", "Si", "Si", "Si", "Si", "Si", "Si", "Si", "Si", "Si", "Si", "Si", "Si", "Si", "Si", "Si", "Si", "Si", "Si", "Si", "Si", "Si", "Si", "Si", "Si", "Si", "Si", "Si", "Si", "Si", "Si", "Si", "Si", "Si", "Si", "Si", "O", "O", "O", "O", "O", "O", "O", "Si", "Si", "Si", "O", "O", "O", "O", "O", "O", "O", "Si", "Si", "O", "Si", "Si", "Si", "Pd", "Pd", "Pd", "Pd", "Pd", "Pd", "Pd", "Pd", "Pd", "Pd", "Pd", "Pd", "Pd", "Pd", "Pd", "O", "O", "O", "O", "O", "O", "O", "O", "O", "O", "O", "O", "O", "O", "O", "Co", "Co", "Co", "Co", "Co", "Co", "Co", "Co", "Co", "Co", "Co", "Co", "Co", "Co", "Co", "O", "O", "O", "O", "O", "O", "O", "O", "O", "O", "O", "O", "O", "O", "O", "Pd", "Pd", "Pd", "Pd", "Pd", "Pd", "Pd", "Pd", "Pd", "Pd", "Pd", "Pd", "Pd", "Pd", "Pd", "O", "O", "O", "O", "O", "O", "O", "O", "O", "O", "O", "O", "O", "O", "O", "Co", "Co", "Co", "Co", "Co", "Co", "Co", "Co", "Co", "Co", "Co", "Co", "Co", "Co", "Co", "O", "O", "O", "O", "O", "O", "O", "O", "O", "O", "O", "O", "O", "O", "O"], "cartesian_positions_angstrom": [[-2.462, 4.997, -14.345], [-6.353, 2.33, -14.354], [1.483, 7.82, -14.325], [-5.316, 5.061, -14.315], [0.306, 5.217, -14.277], [-3.952, 7.434, -14.263], [-1.202, 7.545, -14.29], [-8.03, 4.446, -14.339], [-9.562, 6.746, -14.267], [-5.423, 9.708, -14.269], [-0.869, 2.652, -14.247], [-3.759, 2.675, -14.263], [-11.129, 4.114, -14.276], [-6.844, 7.348, -14.194], [-8.495, 9.384, -14.207], [-7.596, 3.52, -12.394], [-7.981, 8.193, -12.388], [-2.704, 4.7, -12.33], [-4.367, 3.658, -12.321], [-6.043, 2.864, -12.318], [-0.606, 0.24, -12.296], [1.551, 7.553, -12.175], [-5.172, 5.164, -12.071], [-4.696, 9.874, -12.024], [-9.079, 6.886, -12.007], [-0.58, 1.837, -11.826], [-0.929, 6.523, -11.778], [-1.684, 5.155, -11.152], [-4.458, 7.511, -11.131], [0.311, 7.361, -11.079], [-7.94, 4.426, -11.058], [-7.666, 11.092, -10.945], [-3.899, 3.116, -10.847], [-5.4, 6.212, -10.844], [-6.946, 6.756, -10.762], [-0.505, 4.078, -10.75], [-8.388, 5.953, -10.801], [-4.444, 9.063, -10.607], [-7.787, 9.545, -10.354], [-0.344, 2.497, -10.33], [-3.872, 1.719, -9.985], [-3.02, 9.426, -9.951], [0.729, 6.353, -9.874], [-2.619, 5.424, -8.987], [-9.874, 5.885, -9.036], [1.953, 5.833, -8.894], [-5.945, 9.504, -8.914], [-5.768, 1.94, -8.742], [-1.942, 1.845, -8.744], [-4.976, 5.693, -8.667], [-1.811, 6.774, -8.544], [-9.658, 3.869, -7.686], [1.845, 3.872, -7.572], [-5.719, 7.645, -7.502], [-5.779, 3.876, -7.483], [-2.013, 3.756, -7.445], [2.034, 7.641, -7.418], [-1.899, 7.857, -7.31], [0.093, -0.002, -6.116], [-0.035, 3.859, -6.146], [-7.752, 3.88, -6.2], [-7.715, 7.667, -6.185], [0.075, 7.699, -6.084], [-3.893, 3.811, -6.076], [-3.867, 7.705, -6.066], [0.0, 1.923, -4.76], [0.0, 5.77, -4.76], [-7.693, 5.77, -4.76], [-7.693, 9.616, -4.76], [-3.846, 1.923, -4.76], [-3.846, 5.77, -4.76], [-3.846, 9.616, -4.76], [-5.77, 9.616, -3.4], [-9.616, 5.77, -3.4], [-5.77, 1.923, -3.4], [-5.77, 5.77, -3.4], [1.923, 5.77, -3.4], [-1.923, 1.923, -3.4], [-1.923, 5.77, -3.4], [-9.616, 3.846, -2.04], [-9.616, 7.693, -2.04], [-5.77, 3.846, -2.04], [-5.77, 7.693, -2.04], [1.923, 7.693, -2.04], [-1.923, 3.846, -2.04], [-1.923, 7.693, -2.04], [-3.846, 7.693, -0.68], [-7.693, 3.846, -0.68], [0.0, 7.693, -0.68], [-3.846, 3.846, -0.68], [-7.693, 7.693, -0.68], [0.0, 0.0, -0.68], [0.0, 3.846, -0.68], [-3.846, 9.616, 0.68], [-7.693, 5.77, 0.68], [-3.846, 1.923, 0.68], [-3.846, 5.77, 0.68], [-7.693, 9.616, 0.68], [0.0, 1.923, 0.68], [0.0, 5.77, 0.68], [-1.923, 5.77, 2.04], [-5.77, 1.923, 2.04], [1.923, 5.77, 2.04], [-1.923, 1.923, 2.04], [-5.77, 5.77, 2.04], [-5.77, 9.616, 2.04], [-9.616, 5.77, 2.04], [-1.923, 7.693, 3.4], [-5.77, 3.846, 3.4], [1.923, 7.693, 3.4], [-1.923, 3.846, 3.4], [-5.77, 7.693, 3.4], [-9.616, 3.846, 3.4], [-9.616, 7.693, 3.4], [0.0, 3.846, 4.76], [0.0, 7.693, 4.76], [-7.693, 7.693, 4.76], [0.0, 0.0, 4.76], [-3.846, 3.846, 4.76], [-3.846, 7.693, 4.76], [-7.693, 3.846, 4.76], [0.033, 5.763, 6.103], [-3.873, 1.914, 6.152], [-7.663, 9.592, 6.144], [-0.015, 1.934, 6.119], [-3.83, 5.783, 6.088], [-3.842, 9.615, 6.119], [-7.745, 5.779, 6.103], [-5.788, 5.84, 7.373], [-1.895, 5.764, 7.432], [-1.93, 1.92, 7.489], [1.941, 5.737, 7.488], [-5.72, 9.569, 7.52], [-9.658, 5.765, 7.505], [-1.967, 9.59, 7.535], [-5.781, 3.952, 8.705], [-9.686, 3.823, 8.836], [1.95, 7.692, 8.824], [-1.961, 3.85, 8.827], [-1.958, 7.627, 8.888], [-5.689, 7.628, 8.914], [-9.617, 7.663, 8.909], [-3.921, 4.319, 10.044], [-7.717, 4.179, 9.964], [-3.791, 6.767, 10.136], [0.038, 7.385, 10.112], [-0.059, 4.218, 10.159], [-7.634, 8.031, 10.168], [-7.731, 11.225, 10.238], [0.036, 5.807, 10.489], [-7.691, 9.617, 10.538], [-7.524, 7.128, 11.55], [0.175, 8.154, 11.536], [-0.132, 0.521, 11.643], [-0.252, 3.622, 11.671], [-3.533, 7.051, 11.742], [-8.204, 5.681, 11.742], [-7.401, 3.198, 11.986], [-4.427, 3.465, 12.227], [-9.715, 5.864, 12.266], [-5.897, 2.679, 12.41], [-4.919, 10.028, 12.172], [-1.942, 5.15, 12.899], [-7.512, 4.645, 12.88], [-3.392, 2.439, 12.994], [-4.494, 4.91, 13.043], [0.514, 1.258, 12.989], [-3.29, 6.176, 13.107], [-7.4, 9.22, 13.132], [0.482, 8.388, 13.132], [-0.477, 4.305, 13.16], [-6.013, 9.959, 13.416], [-0.385, 2.572, 14.747], [2.026, 7.861, 14.762], [0.709, 5.181, 14.878], [-0.657, 7.633, 14.919], [-10.398, 4.051, 14.906], [-3.45, 7.175, 15.078], [-9.176, 6.801, 15.015], [-6.091, 2.171, 15.052], [-6.352, 7.067, 15.1], [-7.62, 4.513, 15.059], [-4.936, 9.46, 15.204], [-1.981, 4.97, 15.136], [-7.848, 9.301, 15.116], [-3.305, 2.49, 15.133], [-4.811, 4.772, 15.158], [-3.279, 2.413, 17.108], [-1.995, 4.98, 17.136], [-4.829, 4.73, 17.132], [-7.644, 4.45, 17.088], [-0.75, 7.531, 17.123], [-3.554, 7.318, 17.194], [-6.347, 7.043, 17.161], [-9.178, 6.774, 17.085], [-0.466, 2.663, 17.044], [-6.122, 2.14, 17.132], [-5.068, 9.576, 17.274], [-7.921, 9.338, 17.124], [0.825, 5.255, 17.083], [-10.457, 4.188, 17.087], [2.106, 7.785, 17.068], [0.637, 8.461, 18.05], [-1.913, 3.337, 18.056], [-4.751, 3.087, 18.076], [-7.576, 2.835, 18.128], [-0.639, 5.92, 18.077], [-3.469, 5.664, 18.105], [-6.297, 5.403, 18.082], [-9.125, 5.141, 18.047], [-0.4, 1.039, 18.033], [-2.185, 8.217, 18.117], [-5.01, 7.969, 18.175], [-7.845, 7.713, 18.077], [0.88, 3.61, 18.031], [-6.559, 10.283, 18.118], [2.157, 6.18, 18.064], [0.696, 6.858, 19.031], [-1.856, 1.715, 19.008], [-0.817, 9.163, 19.038], [-3.645, 8.914, 19.108], [-0.571, 4.27, 19.025], [-3.39, 4.015, 19.035], [-6.205, 3.782, 19.045], [-9.053, 3.54, 19.06], [3.5, 7.126, 19.028], [-2.115, 6.584, 19.067], [-4.946, 6.307, 19.076], [-7.774, 6.078, 19.026], [0.953, 1.982, 18.998], [-6.516, 8.649, 19.083], [2.218, 4.539, 19.024], [-3.394, 4.022, 21.038], [-2.119, 6.586, 21.058], [-4.935, 6.326, 21.067], [-7.761, 6.081, 21.023], [-0.826, 9.158, 21.035], [-3.657, 8.904, 21.082], [-6.492, 8.652, 21.066], [2.233, 4.548, 21.023], [-0.578, 4.276, 21.032], [-6.206, 3.778, 21.044], [-9.039, 3.522, 21.048], [3.513, 7.114, 21.026], [0.691, 6.851, 21.031], [0.956, 1.983, 21.002], [-1.852, 1.725, 21.016], [-3.393, 4.028, 23.042], [-2.12, 6.588, 23.058], [-4.924, 6.341, 23.062], [-7.754, 6.087, 23.016], [-0.829, 9.148, 23.033], [-3.666, 8.894, 23.07], [-6.471, 8.658, 23.06], [2.244, 4.564, 23.026], [-0.578, 4.282, 23.043], [-6.207, 3.775, 23.042], [-9.026, 3.504, 23.039], [3.519, 7.103, 23.026], [0.689, 6.844, 23.033], [0.952, 1.985, 23.003], [-1.847, 1.73, 23.023], [-3.325, 2.398, 23.992], [-2.037, 4.958, 24.016], [-4.86, 4.702, 24.009], [-7.69, 4.462, 23.986], [-0.768, 7.524, 24.011], [-3.587, 7.275, 24.03], [-6.412, 7.027, 23.999], [-9.225, 6.772, 23.969], [-0.504, 2.65, 24.0], [-6.137, 2.146, 23.997], [-5.127, 9.582, 24.03], [-7.957, 9.328, 24.006], [0.778, 5.229, 24.004], [-10.509, 4.207, 23.969], [2.061, 7.787, 23.98], [0.574, 8.469, 24.974], [-1.971, 3.324, 24.989], [-4.779, 3.058, 24.926], [-7.605, 2.821, 24.967], [-0.694, 5.89, 24.965], [-3.502, 5.642, 24.983], [-6.348, 5.413, 24.968], [-9.169, 5.163, 24.885], [-0.42, 1.024, 24.923], [-2.231, 8.218, 24.98], [-5.062, 7.96, 24.983], [-7.876, 7.692, 24.944], [0.849, 3.58, 24.995], [-6.602, 10.277, 24.998], [2.111, 6.179, 24.938]]}}], "notes_on_the_results": {"notes": ["the chemical potentials given are in the middle of the range that the two crystals allow; the search could add or remove atoms at those, as if from a reservoir, and the interface energy includes what that gained; had the two crystals been their only source, with pure elements left over, the same cells would give about −2.8 J/m², or less if those elements reacted in turn", "in its cell the two crystals have mixed, so the interface isn't abrupt: the barrier there is that of the mixed layer found, and not of the contact's own crystal and face, and the interface energy includes the heat of that reaction, as far as this thin cell and short search let it go"]}, "run_times": ["structure search with the learned potential PET-MAD, 3 runs (259 to 313 atoms): 1,088 to 1,601 s each on 16 vCPUs (Intel Xeon).", "r²SCAN relaxation in our DFT code (292 atoms): 719 s on 16 vCPUs (AMD EPYC).", "r²SCAN single point in our DFT code (292 atoms): 877 s on 60 vCPUs (AMD EPYC)."]}